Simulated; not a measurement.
{"material": "amorphous Sn₁₀Te₉₀", "family": "selector and phase-change alloys", "design": {"base": "Te", "second": "Sn", "second_percent": 10, "third": null, "third_percent": 0, "fourth": null, "fourth_percent": 0}, "nominal_atomic_percent": {"Sn": 10.0, "Te": 90.0}, "method": "One cell of this glass, which learned potentials quenched from the melt and DFT then relaxed. One cell's values scatter about the glass's. The melts were cooled under a load, which was chosen to bring six trial glasses near their measured densities. So fast a quench leaves more disorder than a real glass has, and the composition may really crystallise or unmix. VASP then calculated the cells in r²SCAN+rVV10 at one k-point, without spin. A cell counts as relaxed if no force is over 0.15 eV/Å. A learned potential proposes how the ions follow a strain or a field, and directions in which it slides are pinned. That can leave one cell's modulus a fifth too high. The moduli are Voigt's averages, an upper bound. Neighbours are counted within 0.4 Å of the sum of their covalent radii but not across four-membered rings, and their means are over the atoms. The mean bond length averages each kind of bond's median. The formation energy is from the elements' crystals and molecules, whose runs had their own cutoff and k-meshes, with no correction. The electrons' responses are plain r²SCAN's. The spectrum is of independent electrons on a finer mesh, with the empty bands raised by HSE06's shift. Tauc's line is fitted where α is 100,000 to 400,000 per cm. The index is at 1550 nm, from that spectrum alone. The index leaves out the defects' absorption, below the Tauc gap or under 0.25 eV in r²SCAN. A nearly gapless cell's index can be a fifth from the others'.", "check_against_measurements": {"summary": "Against measurements on chalcogenide films and glasses, this method's mean error, and its root-mean-square error in a change, were: density 3% low and 4% (32 cases, and 1 with no value); Young's modulus 14% low and 20% (32 cases); index 7% high and 11% (18 cases); dielectric constant κ 4% high and 24% (8 cases, and 2 with no value); Tauc gap 22% low and 29% (27 cases). Over amorphous materials of all sorts, they were 1% high and 2% for 50 bond lengths, and 1% high and 13% for 53 coordination numbers. Between like materials the Tauc gap did no better than predicting no change. There were too few cases to judge dielectric constant κ. No formation energy or thermal conductivity was compared.", "properties": {"density": {"bar": "met", "least_change_taken_as_resolved": "10%"}, "Young's modulus": {"bar": "missed, with an error in a change of 20%, against a bar of 13% and 44% for predicting no change", "least_change_taken_as_resolved": "22%"}, "refractive index": {"bar": "missed, with an error in a change of 11%, against a bar of 3.5% and 22% for predicting no change", "least_change_taken_as_resolved": "13%"}, "mean bond length": {"bar": "missed, with an error in a change of 2.7% among films, against a bar of 2% and 22% for predicting no change", "least_change_taken_as_resolved": "4%"}, "mean coordination number": {"bar": "missed, with an error in a change of 13% (15% among films), against a bar of 10% and 69% for predicting no change", "least_change_taken_as_resolved": "17%"}}, "failed": {"Tauc gap, between like materials": "an error in a change of 29%, against a bar of 9% and 24% for predicting no change"}}, "atoms_in_the_cell": {"Sn": 10, "Te": 90}, "density_g_per_cm3": 5.738, "youngs_modulus_gpa": 18.512, "mean_coordination": 2.62, "mean_bond_length_angstrom": 2.899, "formation_energy_ev_per_atom": 0.071, "bulk_modulus_gpa": 15.563, "shear_modulus_gpa": 7.111, "failures": [], "structure_from_the_learned_potential": {"cubic_cell_side_angstrom": 15.128, "positions_angstrom": {"Sn": [[8.358, 10.669, 7.513], [8.809, 14.293, 5.838], [9.552, 9.066, 10.498], [1.985, 9.3, 7.671], [5.08, 12.467, 5.871], [3.575, 11.828, 1.689], [1.833, 8.643, 13.764], [1.015, 1.561, 7.71], [9.633, 4.398, 4.289], [2.536, 12.936, 10.013]], "Te": [[11.057, 0.768, 7.768], [0.37, 7.538, 1.358], [8.2, 1.329, 8.224], [11.845, 6.688, 4.136], [5.385, 2.761, 1.135], [4.116, 5.907, 13.682], [14.569, 15.006, 13.517], [13.85, 7.195, 13.406], [8.802, 4.91, 8.017], [11.143, 3.885, 6.899], [12.576, 9.661, 7.637], [13.559, 8.977, 4.362], [13.616, 3.721, 1.871], [11.109, 6.138, 10.26], [1.13, 0.465, 10.459], [11.294, 11.667, 4.726], [7.939, 2.91, 0.038], [3.425, 11.285, 13.845], [5.083, 14.668, 0.826], [0.748, 7.382, 4.235], [8.775, 7.176, 6.143], [3.121, 10.43, 5.02], [0.674, 10.938, 1.708], [6.376, 8.152, 13.365], [14.814, 3.811, 4.851], [11.954, 2.982, 14.679], [10.248, 0.292, 12.055], [6.501, 7.702, 10.663], [9.093, 14.156, 1.3], [0.741, 4.81, 0.777], [6.486, 8.298, 7.242], [4.908, 5.573, 1.248], [0.133, 11.488, 6.997], [13.525, 1.33, 4.433], [1.864, 14.433, 3.578], [5.781, 4.328, 9.553], [14.239, 3.584, 12.868], [3.098, 3.252, 13.518], [7.213, 10.128, 1.122], [4.188, 1.25, 10.775], [6.805, 3.145, 12.573], [0.507, 6.58, 7.265], [5.189, 8.72, 4.214], [7.452, 1.027, 3.696], [4.144, 10.478, 9.654], [8.576, 6.288, 1.718], [10.139, 5.71, 12.888], [3.99, 3.362, 7.627], [2.422, 3.184, 4.562], [4.727, 0.603, 8.069], [13.816, 6.973, 10.663], [4.918, 0.044, 4.903], [7.201, 3.275, 5.339], [9.921, 8.595, 13.42], [0.158, 11.559, 10.793], [13.869, 13.959, 10.088], [10.652, 12.992, 7.8], [1.978, 1.409, 1.704], [10.111, 2.097, 2.615], [4.419, 8.921, 1.476], [11.907, 10.652, 2.145], [8.838, 11.764, 11.716], [11.45, 12.726, 11.781], [7.113, 14.166, 14.22], [6.288, 11.054, 13.478], [2.224, 13.426, 7.176], [14.629, 13.243, 2.779], [0.263, 11.273, 13.94], [8.378, 8.604, 3.279], [11.299, 6.585, 1.377], [9.325, 3.138, 11.503], [1.577, 4.041, 11.227], [3.849, 6.293, 10.458], [12.501, 6.836, 7.438], [3.644, 5.755, 4.297], [7.659, 11.689, 4.79], [11.016, 14.301, 3.781], [12.572, 9.69, 13.737], [12.876, 2.412, 10.677], [1.879, 8.728, 10.763], [3.41, 6.342, 7.096], [8.119, 14.667, 10.372], [6.199, 12.387, 8.551], [12.621, 0.276, 0.185], [13.843, 15.035, 6.819], [4.486, 13.874, 11.859], [14.444, 3.785, 8.8], [12.362, 9.987, 10.412], [2.138, 14.987, 14.554], [9.795, 11.563, 0.474]]}}, "structure_relaxed_by_dft": {"cubic_cell_side_angstrom": 15.421, "positions_angstrom": {"Sn": [[8.414, 11.202, 7.665], [9.003, 14.742, 5.83], [9.873, 8.695, 10.802], [2.132, 9.694, 7.419], [5.157, 13.031, 5.894], [3.404, 12.639, 0.961], [1.925, 8.748, 13.915], [0.801, 1.728, 8.046], [10.242, 4.371, 4.619], [2.475, 13.426, 10.236]], "Te": [[11.547, 0.881, 7.744], [15.111, 7.497, 1.372], [8.436, 1.266, 8.124], [12.037, 6.97, 4.3], [5.7, 3.435, 1.505], [4.501, 6.166, 13.996], [14.849, 15.02, 13.858], [14.367, 7.338, 13.842], [8.273, 5.175, 8.301], [11.996, 3.741, 6.845], [13.19, 9.583, 7.508], [13.875, 9.158, 4.509], [13.439, 3.521, 2.189], [11.237, 5.77, 10.655], [1.015, 0.513, 10.831], [11.495, 12.049, 5.027], [8.023, 3.07, 0.137], [3.621, 11.409, 13.675], [5.498, 14.727, 0.987], [0.699, 7.514, 4.519], [7.693, 6.928, 6.19], [3.26, 11.051, 4.991], [0.802, 11.001, 1.51], [6.928, 8.419, 13.54], [14.955, 3.561, 5.498], [12.277, 2.764, 15.129], [10.346, 15.188, 12.038], [6.488, 8.138, 10.792], [9.381, 14.384, 1.313], [0.329, 4.794, 1.255], [6.384, 9.029, 7.388], [5.233, 6.203, 1.289], [0.263, 11.881, 7.127], [14.112, 1.099, 4.46], [2.106, 14.454, 3.524], [5.982, 4.265, 9.688], [14.753, 3.561, 13.495], [2.937, 3.856, 14.092], [7.599, 10.329, 1.13], [3.909, 1.415, 11.044], [6.988, 3.058, 12.912], [0.486, 6.403, 7.22], [5.352, 9.324, 4.218], [7.639, 1.124, 3.825], [3.932, 10.812, 9.633], [8.911, 6.498, 1.755], [10.29, 5.523, 13.215], [4.159, 3.555, 7.689], [2.323, 3.012, 4.836], [4.693, 0.752, 8.31], [13.697, 7.028, 10.825], [5.055, 0.362, 5.273], [7.735, 3.262, 5.741], [10.348, 8.68, 13.69], [0.174, 11.839, 10.908], [14.008, 14.08, 10.59], [10.724, 13.345, 7.714], [2.095, 1.282, 1.871], [10.258, 2.129, 2.826], [4.785, 9.74, 1.493], [12.332, 11.287, 2.263], [8.803, 11.448, 10.964], [11.328, 12.485, 11.462], [7.415, 14.411, 14.491], [6.593, 11.226, 13.709], [2.254, 13.951, 7.418], [15.109, 13.28, 2.655], [0.512, 11.424, 13.981], [8.446, 8.72, 3.373], [11.594, 7.141, 1.471], [9.615, 2.857, 12.106], [1.418, 4.29, 11.575], [4.019, 6.763, 10.581], [12.896, 6.706, 7.396], [3.415, 5.491, 4.279], [7.69, 12.301, 4.833], [11.189, 14.595, 3.839], [12.989, 9.719, 13.984], [13.196, 2.396, 11.434], [1.971, 8.753, 10.926], [3.558, 6.479, 6.898], [8.163, 15.004, 10.419], [5.98, 12.696, 8.577], [12.664, 15.363, 15.395], [14.143, 15.251, 6.987], [4.555, 14.324, 12.018], [14.606, 3.817, 9.485], [12.655, 9.706, 10.439], [2.079, 15.146, 14.976], [10.332, 11.861, 0.452]]}}, "run_times": ["melt and quench on a learned NEP in LAMMPS, and an anneal on PET-MAD-S 1.6, 6 runs (100 atoms): 909 to 1,112 s each on 4 vCPUs (AMD EPYC).", "r²SCAN+rVV10 relaxation in VASP, 5 runs (100 atoms): 876 to 2,179 s each on 16 vCPUs (AMD EPYC, Intel Xeon).", "a step, with no result, 4 runs: 64 to 140 s each on 16 vCPUs (AMD EPYC, Intel Xeon).", "r²SCAN+rVV10 elastic constants in VASP, 5 runs (100 atoms): 1,296 to 2,847 s each on 16 vCPUs (AMD EPYC, Intel Xeon).", "HSE06 levels in VASP, 4 runs (100 atoms): 210 to 354 s each on 16 vCPUs (AMD EPYC, Intel Xeon).", "r²SCAN optical spectrum in VASP, 4 runs (100 atoms): 451 to 905 s each on 16 vCPUs (AMD EPYC, Intel Xeon)."]}